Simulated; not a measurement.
{"formula": "RbMnAs", "space_group": "P4/nmm", "property": "band gap and magnetic moments under pressure", "method": {"name": "r²SCAN+rVV10, from cells of slightly less and more volume with the shape and atoms relaxed, at 0 K", "program": "dft", "known_error": "In our tests of r²SCAN on nine mostly stiff crystals without moments, the gap's dE/d ln V was on average 1.0 eV from the measured one and its dE/dP 7 meV per GPa, though a soft crystal's error per GPa can be many times that, and those tests say nothing of a magnet's slopes."}, "notes": ["The remaining notes are on the crystal's structure and ground state.", "Without a U, the gap in r²SCAN+rVV10 of a compound with moments on an open d shell can be several times too narrow.", "r²SCAN+rVV10 can choose the wrong magnetic order, or give one to a crystal that really has none."], "values": {"gap_slope_with_pressure_meV_per_GPa": 141, "gap_slope_with_log_volume_eV": -3.84, "least_direct_gap_slope_with_log_volume_eV": -3.84, "log_moment_slope_with_log_volume": 0.16, "hydrostatic_bulk_modulus_GPa": 27.2}, "structure": {"origin_choice": 2, "cell": {"a": 4.381, "c": 8.14}, "sites": [["Rb", "2c", 0.25, 0.25, 0.3555], ["Mn", "2a", 0.75, 0.25, 0], ["As", "2c", 0.25, 0.25, 0.8271]], "relaxed_in": "r²SCAN+rVV10", "starting_structure": "a measured one from the Crystallography Open Database"}, "ground_state": {"method": "r²SCAN+rVV10", "program": "dft", "energy_above_hull_meV_per_atom": 0, "band_gap_eV": 1.22, "magnetic_order": "antiferromagnetic"}, "notes_on_the_results": {"notes": ["With 2% less and more volume (steps of 0.02 in ln V), and the shape and atoms relaxed, in the same magnetic order, the pressure changes by +0.59 and −0.50 GPa, which is a bulk modulus of 27.2 GPa. Each 1% of volume changes a by 0.23% and c by 0.54%.", "The r²SCAN+rVV10 gap changes by +75 meV when squeezed and by −78 meV when stretched, so dE/d ln V is −3.84 eV and dE/dP is 141.1 meV per GPa.", "The gap stays direct, so the least direct gap has nearly the same slope.", "The integral of the spin density's size, which is 1.53 μB per atom, changes by −0.34% when squeezed and by +0.31% when stretched, so d ln m/d ln V is 0.16."]}, "run_times": {"this_property": ["r²SCAN+rVV10 relaxation in a fixed cell, 7 runs (12 atoms, 144 k-points, spin-polarised): from 10 s (1 step) to 22 s (4 steps) on 16 vCPUs (AMD EPYC), summing to 1.9 min.", "r²SCAN+rVV10 single point with band energies, 3 runs (12 atoms, 144 k-points, bands at 27 k-points, spin-polarised): 13 to 15 s each on 16 vCPUs (AMD EPYC), summing to 41 s.", "Together these used 41 vCPU-minutes."]}}